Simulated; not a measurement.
{"formula": "PdAu", "space_group": "C2/m", "property": "Bader charges", "method": {"name": "r²SCAN, with Bader's analysis of the density", "program": "our DFT code", "known_error": "In our tests on over 100 crystals, our DFT code's and VASP's mean charges of an element differed by 0.01 e in the median, and by about 0.3 e at most, in perchlorates, where our DFT code's match a calculation with all the electrons."}, "notes": ["A Bader charge is not an oxidation state: in a salt it's usually smaller, and in an alloy it also counts how the atoms share the space.", "Our own script averages the atoms' charges, and gives any maximum of the density on a bond between two like atoms of a non-metal or metalloid to those atoms.", "Electrons between the atoms, as in an electride, count as an atom's unless the density has a maximum there.", "The values leave out spin–orbit coupling."], "caution": "The crystal's structure or ground state is in some doubt; see the notes after the results.", "values": {"mean_charges_e": {"Pd": 0.07, "Au": -0.07}, "mean_basin_volumes_Å3": {"Pd": 15.2, "Au": 17.2}}, "structure": {"cell": {"a": 9.417, "b": 2.86, "c": 4.886, "beta": 100.32}, "sites": [["Pd", "4i", 0.1265, 0, 0.3736], ["Au", "4i", 0.3768, 0, 0.1324]], "relaxed_in": "r²SCAN", "starting_structure": "a calculated one from the Alexandria database"}, "ground_state": {"method": "r²SCAN", "program": "our DFT code", "energy_above_hull_meV_per_atom": 20, "magnetic_order": "none"}, "notes_on_the_results": {"notes": ["The remaining notes are on the crystal's structure and ground state.", "The crystal lies 20 meV per atom above another structure of this formula, one from our own calculations in space group I4_1/amd."]}, "run_times": {"this_property": ["Our DFT code, r²SCAN single point with Bader charges (4 atoms, 3,430 k-points): 12 s on 16 vCPUs (AMD EPYC)."]}}